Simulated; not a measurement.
{"property": "binding energies and charge levels of a defect pair", "host": "rutile SnO₂", "formula": "SnO2", "space_group": "P4_2/mnm", "defect": "N on a site of O next to N on a site of O", "symbol": "N_O–N_O", "method": "The defects' values and the gaps are calculated by DFT, and not measured. The main ones are the hybrid HSE06's, with PBE0's and r²SCAN's beside them where those were obtained. The program is the DFT code, a plane-wave PAW code, at 420 eV, with one mean-value k-point in each supercell. In every functional the cell is held at r²SCAN's lattice, and the host's sites and the distances between them are r²SCAN's. At each charge r²SCAN relaxed many starts in the small cell (sites, bonds made or broken, spins and random moves), and the best of those in the main cell. HSE06 then relaxed the best few at the charges that might be stable, with further starts where a carrier might settle on one atom. PBE0, whose gap is wider, relaxed HSE06's lowest states again. Charged cells have Kumagai and Oba's correction (Phys. Rev. B 89, 195205), by our own code, with the static permittivity. Band edges are the perfect crystal's in the same functional, a hybrid's from a coarse mesh plus r²SCAN's change to a fine one, and they aren't shifted to the measured gap. As a check of the size, r²SCAN's lowest structures were relaxed again in the large cell. There is no spin–orbit coupling, dispersion term or vibrational energy. Each run's spin is collinear and fixed. Open shells with no net spin were tried only on dangling bonds in a covalent crystal, or where some moments had turned over by themselves. Holes on separate anions were mostly tried only with parallel spins, so their net spin is undecided.", "known_error": "Against 60 measured levels of pairs, most of them in Si and none a deep one in an oxide, this method's HSE06 missed by 0.09 eV on average and by at most 0.42, so close levels or spins may be in the wrong order, and 14 of the 60 came out metastable or at or beyond a band's edge. Against 18 measured binding energies HSE06 missed by 0.21 eV on average and by at most 0.74, nearly always binding too strongly. Other functionals' values weren't checked against measurements. Levels in wide-gap oxides and nitrides are probably less sure, since they move with the share of exact exchange. The large cell moved about 95% of r²SCAN's levels and bindings by 0.09 eV or less, though it tends to move a layered host's further. Searching 61 defects again, with three times the random moves, found a lower state in HSE06 for 5 of them, by 0.2 to 0.5 eV, and at 7 of 183 stable charges.", "definitions": "The two parts are nearest neighbours of their kinds of site, and an interstitial lies beside its partner or on an atom beside it. A binding energy is the separate parts' energy less the pair's, so it's positive where they attract. At a fixed charge the parts share it in the cheapest way that their counted states allow, which may leave a hole (h⁺) or an electron (e⁻) to the crystal. At a given Fermi level each has its own stable charge, and electrons come and go at that level. A neutral defect is the lowest of its neutral state and its charged ones with their carriers given to the crystal, at the band's edge or self-trapped. Each charge has the lowest sites, shape and spin that were found for it, so a level may join states on unlike sites. Levels are thermodynamic. Stable charges, structures and unlabelled values are HSE06's. A level at or just beyond an edge is of a localised state, and may lie inside the real gap, above all where HSE06's is too narrow. Another functional's values are for the same charges, from its own valence band, and may lie outside its own gap. They're left out where no such state was obtained in it, or its lowest isn't counted. A state isn't counted if a carrier has over 30% of its weight spread on the far half of the atoms, so shallow, hydrogen-like levels are missing, and such a donor or acceptor shows as charged across the gap. Nor is one in which the host breaks down at an extreme charge, by joining its anions with more holes than the parts bring or by further atoms leaving their sites, though most that have a milder charge's shape do count, as do most pairs with v_O at +2. Such states weren't searched in full. A state's energy is its cell's less the perfect cell's, with its electrons exchanged at the valence band's top and no reservoir for its atoms. Its nearest atoms are in Å from its middle. An atom's moment is the spin in its share of the cell, which can be a neighbour's dangling bond's. A small v is a vacancy.", "notes_with_values_in_HSE06_unless_they_name_another_method": ["Some of these results are doubtful; see the notes after them."], "band_gap_eV": {"HSE06": 2.84, "PBE0": 3.55, "r2SCAN": 1.77}, "binding_energies": {"at_fixed_charge": [{"reaction": "N_O(0) + N_O(+3) → N_O–N_O(+3)", "binding_eV": {"HSE06": 3.44, "PBE0": 3.44, "r2SCAN": 3.38, "r2SCAN_in_the_large_cell": 3.33}}, {"reaction": "N_O(0) + N_O(+2) → N_O–N_O(+2)", "binding_eV": {"HSE06": 2.57, "PBE0": 2.57, "r2SCAN": 2.57, "r2SCAN_in_the_large_cell": 2.56}}, {"reaction": "N_O(0) + N_O(0) → N_O–N_O(0)", "binding_eV": {"HSE06": -0.01, "PBE0": -0.01, "r2SCAN": -0.01, "r2SCAN_in_the_large_cell": 0.0}}, {"reaction": "N_O(-1) + N_O(0) → N_O–N_O(-1)", "binding_eV": {"HSE06": 0.07, "PBE0": 0.07, "r2SCAN": 0.12, "r2SCAN_in_the_large_cell": 0.1}}, {"reaction": "N_O(-1) + N_O(-1) → N_O–N_O(-2)", "binding_eV": {"HSE06": -0.25, "PBE0": -0.25, "r2SCAN": -0.24, "r2SCAN_in_the_large_cell": -0.25}}], "by_fermi_level_in_HSE06": [{"fermi_level": "the valence band's top", "reaction": "N_O(+5) + N_O(+5) + 7 e⁻ → N_O–N_O(+3)", "doubt": "Undecided, since in HSE06 it would move by -0.4 eV with the rearranged states that aren't counted.", "binding_eV": {"HSE06": -1.32}}, {"fermi_level": "mid-gap", "reaction": "N_O(0) + N_O(0) → N_O–N_O(+3) + 3 e⁻", "doubt": "Undecided, since in HSE06 it would move by +0.5 eV with the rearranged states that aren't counted.", "binding_eV": {"HSE06": 1.25}}, {"fermi_level": "the conduction band's bottom", "reaction": "N_O(-1) + N_O(-1) → N_O–N_O(-2)", "binding_eV": {"HSE06": -0.25}}], "between_neutral_defects_in_HSE06": {"binding_eV": {"HSE06": -0.01}, "with_their_carriers_in_the_crystal": []}, "further_apart_in_r2SCAN": {"charge": -2, "about": "Some pairings beyond nearest neighbours, on the nearest pair's kinds of site, each relaxed once at its spin, with no search. A negative energy means that it's bound more strongly.", "pairings": [{"sites_apart_Å": 4.12, "energy_above_the_nearest_pair_eV": {"r2SCAN": 0.0}}, {"sites_apart_Å": 4.13, "energy_above_the_nearest_pair_eV": {"r2SCAN": 0.07}}, {"sites_apart_Å": 4.71, "energy_above_the_nearest_pair_eV": {"r2SCAN": -0.02}}, {"sites_apart_Å": 4.71, "energy_above_the_nearest_pair_eV": {"r2SCAN": 0.0}}, {"sites_apart_Å": 4.76, "energy_above_the_nearest_pair_eV": {"r2SCAN": -0.01}}, {"sites_apart_Å": 4.76, "energy_above_the_nearest_pair_eV": {"r2SCAN": 0.01}}]}}, "stable_charges_in_HSE06": [3, 2, 0, -1, -2], "charge_transition_levels": [{"transition": "(+3/+2)", "above_valence_band_eV": {"HSE06": 1.6, "PBE0": 1.99, "r2SCAN": 0.67, "r2SCAN_in_the_large_cell": 0.6}, "below_conduction_band_in_HSE06_eV": 1.24}, {"transition": "(+2/0)", "above_valence_band_eV": {"HSE06": 1.96, "PBE0": 2.34, "r2SCAN": 0.97, "r2SCAN_in_the_large_cell": 0.98}, "below_conduction_band_in_HSE06_eV": 0.88}, {"transition": "(0/-1)", "above_valence_band_eV": {"HSE06": 2.4, "PBE0": 2.79, "r2SCAN": 1.52, "r2SCAN_in_the_large_cell": 1.53}, "below_conduction_band_in_HSE06_eV": 0.44}, {"transition": "(-1/-2)", "above_valence_band_eV": {"HSE06": 2.8, "PBE0": 3.2, "r2SCAN": 2.01, "r2SCAN_in_the_large_cell": 2.0}, "below_conduction_band_in_HSE06_eV": 0.04}], "levels_of_metastable_charges_between": [{"transition": "(+2/+1)", "above_valence_band_eV": {"HSE06": 2.17, "r2SCAN": 1.26}, "below_conduction_band_in_HSE06_eV": 0.67}, {"transition": "(+1/0)", "above_valence_band_eV": {"HSE06": 1.75, "r2SCAN": 0.68}, "below_conduction_band_in_HSE06_eV": 1.09}], "parts_alone": {"N_O": {"stable_charges_in_HSE06": [5, 4, 0, -1], "charge_transition_levels": [{"transition": "(+5/+4)", "above_valence_band_eV": {"HSE06": 0.32, "PBE0": 0.7, "r2SCAN": -0.57, "r2SCAN_in_the_large_cell": -0.71}, "below_conduction_band_in_HSE06_eV": 2.53}, {"transition": "(+4/0)", "above_valence_band_eV": {"HSE06": 0.78, "PBE0": 1.16, "r2SCAN": -0.21, "r2SCAN_in_the_large_cell": -0.22}, "below_conduction_band_in_HSE06_eV": 2.07}, {"transition": "(0/-1)", "above_valence_band_eV": {"HSE06": 2.48, "PBE0": 2.88, "r2SCAN": 1.65, "r2SCAN_in_the_large_cell": 1.64}, "below_conduction_band_in_HSE06_eV": 0.36}], "levels_of_metastable_charges_between": [{"transition": "(+4/+3)", "above_valence_band_eV": {"HSE06": 1.03, "PBE0": 1.41, "r2SCAN": -0.06, "r2SCAN_in_the_large_cell": -0.11}, "below_conduction_band_in_HSE06_eV": 1.81}, {"transition": "(+3/+2)", "above_valence_band_eV": {"HSE06": 0.74, "PBE0": 1.13, "r2SCAN": -0.14, "r2SCAN_in_the_large_cell": -0.16}, "below_conduction_band_in_HSE06_eV": 2.1}, {"transition": "(+2/+1)", "above_valence_band_eV": {"HSE06": 1.02, "PBE0": 1.4, "r2SCAN": -0.22}, "below_conduction_band_in_HSE06_eV": 1.82}, {"transition": "(+1/0)", "above_valence_band_eV": {"HSE06": 0.32, "PBE0": 0.7, "r2SCAN": -0.42}, "below_conduction_band_in_HSE06_eV": 2.53}]}}, "states": [{"method": "HSE06", "charge": 6, "stable_for_fermi_levels_eV": null, "net_spin_μB": 0, "structure": "One N lies between the sites, with 1 N at 1.21 Å and 2 O at 1.29 to 1.32 Å. One N lies 0.87 Å from a 3-fold site of O, with 1 N at 1.21 Å, 5 O at 2.17 to 2.81 Å and 2 Sn at 2.21 to 2.31 Å. A 3-fold site of O is empty, 2.23 Å from the N and 2.13 Å from the N. Those two atoms are 1.21 Å apart.", "energy_eV": {"HSE06": 365.509}, "of_which_Kumagai_Oba_correction_eV": 5.451}, {"method": "HSE06", "charge": 5, "stable_for_fermi_levels_eV": null, "net_spin_μB": 1, "structure": "One N lies between the sites, with 1 N at 1.30 Å and 2 O at 1.37 to 1.38 Å. One N lies 0.70 Å from a 3-fold site of O, with 1 N at 1.30 Å, 3 Sn at 2.16 to 2.69 Å and 3 O at 2.22 to 2.78 Å. A 3-fold site of O is empty, 2.05 Å from the N and 2.32 Å from the N. Those two atoms are 1.30 Å apart. Its largest moments, in μB, are 0.38 on N and 0.35 on N.", "energy_eV": {"HSE06": 365.826}, "of_which_Kumagai_Oba_correction_eV": 3.797}, {"method": "HSE06", "charge": 4, "stable_for_fermi_levels_eV": null, "net_spin_μB": 0, "structure": "One N lies between the sites, with 1 N at 1.25 Å, 2 Sn at 2.05 to 2.12 Å and 2 O at 2.10 to 2.60 Å. One N lies 0.97 Å from a 3-fold site of O, with 1 N at 1.25 Å, 1 O at 1.25 Å and 1 Sn at 2.21 Å. A 3-fold site of O is empty, 1.45 Å from the N and 2.23 Å from the N. A 3-fold site of O is empty, 1.38 Å from the N and 2.21 Å from the N. The two empty sites are 2.61 Å apart. Those two atoms are 1.25 Å apart. Of the host's other atoms, these have drawn apart: O–Sn from 2.07 to 2.90 Å.", "energy_eV": {"HSE06": 365.365}, "of_which_Kumagai_Oba_correction_eV": 2.552}, {"method": "HSE06", "charge": 3, "stable_for_fermi_levels_eV": [0.0, 1.6], "net_spin_μB": 1, "structure": "One N lies between the sites, with 1 N at 1.17 Å, 4 Sn at 2.33 to 2.99 Å and 5 O at 2.51 to 2.77 Å. One N lies 0.43 Å from a 3-fold site of O, with 1 N at 1.17 Å, 3 Sn at 2.26 to 2.64 Å and 4 O at 2.70 to 2.77 Å. A 3-fold site of O is empty, 1.57 Å from the N and 2.68 Å from the N. Those two atoms are 1.17 Å apart. Its largest moments, in μB, are 0.54 on N and 0.21 on N.", "energy_eV": {"HSE06": 365.367}, "of_which_Kumagai_Oba_correction_eV": 1.392, "nearest_atoms": ["N -0.14 -0.18 0.00", "N 0.16 -0.98 0.79", "Sn -1.11 -2.86 0.81", "Sn -1.10 2.19 -2.54", "Sn -1.08 2.22 0.95", "Sn 1.53 -0.21 2.48", "Sn 1.96 -0.26 -0.99", "O -1.80 2.90 -0.80", "O -2.37 0.64 0.81", "O -1.95 -1.84 -0.79", "O 0.61 -1.11 -2.31", "O -1.87 -1.79 2.39", "O 2.34 0.63 0.76", "O -0.02 1.20 2.41", "O 0.49 3.44 -2.35", "O -2.33 0.59 -2.36", "O 0.51 3.48 0.78"], "next_state_found": {"method": "HSE06", "higher_by_eV": {"HSE06": 1.34}, "net_spin_μB": 1, "structure": "One N lies 0.96 Å from a 3-fold site of O, with 1 N at 1.34 Å, 2 Sn at 2.03 to 2.08 Å and 1 O at 2.20 Å. One N lies between the sites, with 1 O at 1.32 Å, 1 N at 1.34 Å and 1 Sn at 2.10 Å. A 3-fold site of O is empty, 1.89 Å from the N and 2.47 Å from the N. Those two atoms are 1.34 Å apart. Of the host's other atoms, these have drawn apart: O–Sn from 2.07 to 2.85 Å. Its largest moments, in μB, are 0.57 on N, 0.16 on O and 0.13 on N."}}, {"method": "HSE06", "charge": 2, "stable_for_fermi_levels_eV": [1.6, 1.96], "net_spin_μB": 2, "structure": "One N lies 0.53 Å from a 3-fold site of O, with 1 N at 1.27 Å, 3 Sn at 2.24 to 2.41 Å and 4 O at 2.68 to 2.81 Å. One N lies between the sites, with 1 N at 1.27 Å, 2 Sn at 2.12 to 2.34 Å and 3 O at 2.61 to 2.70 Å. A 3-fold site of O is empty, 2.53 Å from the N and 1.27 Å from the N. Those two atoms are 1.27 Å apart. Its largest moments, in μB, are 0.87 on N and 0.75 on N.", "energy_eV": {"HSE06": 366.97}, "of_which_Kumagai_Oba_correction_eV": 0.66, "nearest_atoms": ["N -1.00 0.13 0.77", "N 0.01 -0.08 0.01", "Sn -0.48 1.76 -0.92", "Sn 1.93 -1.03 0.94", "Sn -0.40 1.47 2.47", "Sn -2.88 -1.12 0.81", "Sn 2.04 -1.11 -2.53", "O 2.74 -1.80 -0.77", "O 0.51 -2.50 0.85", "O 0.40 2.42 0.80", "O 1.05 -0.02 2.50", "O -1.94 -1.98 -0.81", "O -1.35 0.55 -2.37", "O -1.92 -1.95 2.42", "O 3.27 0.50 0.79", "O 3.28 0.49 -2.36", "O 0.47 -2.37 -2.35"], "next_state_found": {"method": "HSE06", "higher_by_eV": {"HSE06": 0.23}, "net_spin_μB": 0, "structure": "One N lies between the sites, with 1 N at 1.22 Å, 1 Sn at 2.02 Å and 1 O at 2.44 Å. One N lies 0.45 Å from a 3-fold site of O, with 1 N at 1.22 Å, 3 Sn at 2.08 to 2.61 Å and 2 O at 2.64 to 2.65 Å. A 3-fold site of O is empty, 1.44 Å from the N and 2.65 Å from the N. Those two atoms are 1.22 Å apart."}}, {"method": "HSE06", "charge": 1, "stable_for_fermi_levels_eV": null, "net_spin_μB": 1, "structure": "One N lies 0.50 Å from a 3-fold site of O, with 1 N at 1.42 Å, 3 Sn at 2.14 to 2.23 Å and 1 O at 2.59 Å. One N lies between the sites, with 1 N at 1.42 Å, 2 Sn at 2.09 to 2.13 Å and 2 O at 2.62 to 2.68 Å. A 3-fold site of O is empty, 2.46 Å from the N and 1.09 Å from the N. Those two atoms are 1.42 Å apart. Its largest moments, in μB, are 0.66 on N and 0.18 on N.", "energy_eV": {"HSE06": 369.139}, "of_which_Kumagai_Oba_correction_eV": 0.17}, {"method": "HSE06", "charge": 0, "stable_for_fermi_levels_eV": [1.96, 2.4], "net_spin_μB": 2, "structure": "One N lies on a 3-fold site of O, with 3 Sn at 2.10 to 2.11 Å and 1 O at 2.67 Å. One N lies on a 3-fold site of O, with 3 Sn at 2.11 Å and 1 O at 2.66 Å. Those two atoms are 3.44 Å apart. Its largest moments, in μB, are 0.94 on N and 0.94 on N.", "energy_eV": {"HSE06": 370.888}, "of_which_Kumagai_Oba_correction_eV": 0, "nearest_atoms": ["N -0.94 1.44 0.00", "N 0.94 -1.44 0.00", "Sn -2.44 -0.04 0.00", "Sn 2.44 0.04 0.00", "Sn -0.02 -2.40 -1.62", "Sn 0.02 2.40 -1.62", "Sn 0.02 2.40 1.62", "Sn -0.02 -2.40 1.62", "O -0.94 -3.33 0.00", "O 0.94 3.33 0.00"], "next_state_found": {"method": "HSE06", "higher_by_eV": {"HSE06": 0.33}, "net_spin_μB": 0, "structure": "One N lies 0.94 Å from a 3-fold site of O, with 1 N at 1.57 Å and 3 Sn at 2.12 to 2.33 Å. One N lies 0.94 Å from a 3-fold site of O, with 1 N at 1.57 Å and 3 Sn at 2.12 to 2.32 Å. Those two atoms are 1.57 Å apart."}}, {"method": "HSE06", "charge": -1, "stable_for_fermi_levels_eV": [2.4, 2.8], "net_spin_μB": 1, "structure": "One N lies on a 3-fold site of O, with 3 Sn at 2.10 to 2.11 Å and 1 O at 2.66 Å. One N lies on a 3-fold site of O, with 3 Sn at 2.01 to 2.02 Å. Those two atoms are 3.32 Å apart. Its largest moments, in μB, are 0.91 on N.", "energy_eV": {"HSE06": 373.286}, "of_which_Kumagai_Oba_correction_eV": 0.13, "nearest_atoms": ["N -0.89 1.40 0.00", "N 0.89 -1.40 0.00", "Sn 2.37 -0.05 0.00", "Sn 0.05 -2.36 -1.57", "Sn 0.05 -2.36 1.57", "Sn -2.38 -0.07 0.00", "Sn 0.05 2.38 1.62", "Sn 0.05 2.38 -1.62", "O -0.93 -3.35 0.00", "O 0.96 3.33 0.00"], "next_state_found": {"method": "HSE06", "higher_by_eV": {"HSE06": 0.04}, "net_spin_μB": 1, "structure": "One N lies on a 3-fold site of O, with 3 Sn at 2.08 to 2.12 Å and 1 O at 2.68 Å. One N lies on a 3-fold site of O, with 3 Sn at 2.01 to 2.02 Å. Those two atoms are 2.95 Å apart. Its largest moments, in μB, are 0.90 on N."}}, {"method": "HSE06", "charge": -2, "stable_for_fermi_levels_eV": [2.8, 2.84], "net_spin_μB": 0, "structure": "One N lies on a 3-fold site of O, with 3 Sn at 2.00 to 2.01 Å. One N lies on a 3-fold site of O, with 3 Sn at 2.00 to 2.01 Å. Those two atoms are 3.47 Å apart.", "energy_eV": {"HSE06": 376.088}, "of_which_Kumagai_Oba_correction_eV": 0.568, "nearest_atoms": ["N -0.92 1.47 0.00", "N 0.92 -1.47 0.00", "Sn 2.31 -0.03 0.00", "Sn -2.32 0.03 0.00", "Sn 0.02 -2.35 1.57", "Sn -0.02 2.35 -1.57", "Sn -0.02 2.35 1.57", "Sn 0.02 -2.35 -1.57", "O 0.95 3.35 0.00", "O -0.95 -3.35 0.00"], "next_state_found": {"method": "HSE06", "higher_by_eV": {"HSE06": 0.16}, "net_spin_μB": 0, "structure": "One N lies on a 3-fold site of O, with 3 Sn at 1.99 to 2.02 Å. One N lies on a 3-fold site of O, with 3 Sn at 1.99 to 2.02 Å. Those two atoms are 3.24 Å apart."}}], "search": {"charges_tried": [-4, -3, -2, -1, 0, 1, 2, 3, 4, 5, 6, 7, 8], "r2SCAN_relaxations_in_the_small_cell": 877, "r2SCAN_relaxations_in_the_main_cell": 73, "HSE06_relaxations": 37}, "host_crystal": {"lattice": "relaxed in r²SCAN", "primitive_cell_Å": ["0.0000 0.0000 3.2003", "4.7600 0.0000 0.0000", "0.0000 4.7600 0.0000"], "atoms_Å": ["Sn 0.0000 0.0000 0.0000", "Sn 2.3800 2.3800 1.6002", "O 1.4560 1.4560 0.0000", "O 3.3040 3.3040 0.0000", "O 0.9240 3.8361 1.6002", "O 3.8361 0.9240 1.6002"], "static_permittivity_in_r2SCAN_xx_yy_zz": [11.9, 11.9, 9.6], "supercells": {"small": {"atoms": 72, "nearest_image_Å": 9.6}, "main": {"atoms": 120, "nearest_image_Å": 12.4, "matrix": [[-2, 2, -1], [2, -1, -2], [-2, -2, 1]], "k_point": [0.188, -0.23, 0.25]}, "large": {"atoms": 288, "nearest_image_Å": 16.5}}}, "notes_on_the_results": {"notes_with_values_in_HSE06_unless_they_name_another_method": ["N_O–N_O(+4) has a state in which atoms of the host have joined or left their sites, which isn't counted, whether the host or a guest holds the further holes. It would lie under the less positive charges for a Fermi level below 1.78 eV.", "N_O–N_O(+5) has a state in which atoms of the host have joined or left their sites, which isn't counted, whether the host or a guest holds the further holes. It would lie under the less positive charges for a Fermi level below 0.88 eV.", "N_O–N_O(+6) has a state in which atoms of the host have joined or left their sites, which isn't counted, whether the host or a guest holds the further holes. It would lie under the less positive charges for a Fermi level below 0.61 eV.", "N_O(+5) is metastable: in r²SCAN the same atoms are 0.75 eV lower as another defect, which isn't counted and wasn't itself searched. There: One Sn lies between the sites, with 4 O at 1.92 to 2.03 Å and 1 N at 2.33 Å. One N lies 0.76 Å from a 6-fold site of Sn, with 2 O at 1.25 Å and 1 Sn at 2.33 Å. A 3-fold site of O is empty, 3.31 Å from the Sn and 2.03 Å from the N. Those two atoms are 2.33 Å apart.", "N_O(+5) has a charge correction of 3.8 eV, so its energy is less sure.", "N_O(+5) fits a point charge poorly, so its correction may be off by 0.2 eV, by a rough estimate.", "N_O(+4) fits a point charge poorly, so its correction may be off by 0.2 eV, by a rough estimate.", "N_O(+4) has a state in which atoms of the host have joined or left their sites, which isn't counted, whether the host or a guest holds the further holes. It would lie under the less positive charges for a Fermi level below 0.94 eV. The state that is given lies 0.65 eV above it.", "N_O(+5) has a state in which atoms of the host have joined or left their sites, which isn't counted, whether the host or a guest holds the further holes. It would lie under the less positive charges for a Fermi level below 0.92 eV. The state that is given lies 1.19 eV above it."]}, "run_times": ["search of many r²SCAN relaxations, four at a time, in the small cell, 14 runs (72 atoms): 693 to 3,048 s each on 16 vCPUs (AMD EPYC).", "r²SCAN relaxation, in the main cell, 82 runs: 33 to 391 s each on 8 vCPUs (AMD EPYC, Intel Xeon).", "HSE06 band edges, in the primitive cell (6 atoms): 9 s on 32 vCPUs (AMD EPYC).", "r²SCAN band edges, in the primitive cell, 2 runs (6 atoms): 8 s each on 32 vCPUs (AMD EPYC).", "HSE06 relaxation, in the main cell, 38 runs: 5 to 16 s each on one H100.", "HSE06 relaxation, in the main cell, which ended unfinished: 14 s on one H100.", "r²SCAN relaxation, in the large cell, 8 runs: 4 to 11 s each on one H100.", "PBE0 relaxation, in the main cell, 8 runs: 5 to 7 s each on one H100.", "PBE0 band edges, in the primitive cell (6 atoms): 8 s on 32 vCPUs (AMD EPYC)."]}